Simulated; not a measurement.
{"step": "Rh(CH2CHCH2)3* + O* → Rh(CH2CHCH2)2* + CH2CH(CH2)O*", "covered_by": "O*, 14 in the cell, or 7.9 a nm²", "face": "Rh(211)", "about": "Part of a network of reactions for the thermal atomic layer deposition of Rh on itself. The slab was cut from the crystal at rev-vdW-DF2's lattice (a = 3.811 Å), and is 8.4 Å thick, with its lowest 50% of atoms held. It has (111) terraces three atoms wide, between (100) steps. In rev-vdW-DF2's tests of this slab with Cl, CO and an adatom, a finer k-mesh than the energies' moved an energy of adsorption by up to 0.02 eV (1.3%), a wider cell (where the site was the same) by 0.006 eV (0.4%), and more held layers by 0.03 eV (1.7%), where the percentages are of those energies' mean size. The clean slab has no moment in rev-vdW-DF2, but r²SCAN+rVV10 has a magnetic state that is 2 meV an atom lower, which isn't used.", "method": "Plane-wave PAW DFT in our DFT code. rev-vdW-DF2 made the structures and vibrations, from starts that learned potentials proposed, and r²SCAN+rVV10, optB88-vdW and RPBE are single points on those structures. optB88-vdW is close kin to rev-vdW-DF2, so their agreement shows little. RPBE has no dispersion, so it binds large fragments too weakly, to the slab and to each other. A star marks what is adsorbed. Energies are electronic, with no zero-point energy unless they say so. PET-MAD ran with D3 dispersion. The slab is Rh120, with its lowest 60 atoms held, in a cell of 1.78 nm² by 25 Å, with a dipole correction. Its k-mesh is 2×2 shifted for structures and 2×2 shifted for energies, which are extrapolated from a Gaussian smearing of 0.2 eV. Each energy had a search for lower electronic states. rev-vdW-DF2's also tested for a magnet, and the other methods have spin only where it found one. In a bond or a structure the slab's atoms are marked (s) and the layer's (l), and z is from the slab's highest atom under the layer alone. Atoms count as bonded within 1.22 times the sum of their covalent radii plus 0.1 Å, and hollows of different stacking aren't told apart. Wavenumbers are with the slab held still, so by the reduced mass the stretch of a bond to one of its atoms is too low, by up to about half where that atom is much the lighter. The layer is held still too, so the stretch of a heavy atom's bond to one of its light atoms can be several times too low. The layer's copies are spectators, and whatever the equation names is added to them. Every structure has that same count, which stay whole on the slab but are arranged anew, and its energy is taken against the layer alone, as its own search arranged it, which needn't be the lowest way. What is added can squeeze the spectators into the rest of a small cell, which can cost more than on a wide face at this coverage. Only a metal atom that is added, bare or in a complex, may bond to spectators, and not if one of its ligands is their like. Any other bond to one counts as another species, and so as another step. Whether such a layer would form, or last at a process's temperature, isn't tested here. Each reactant and product is at its lowest found, in a cell of its own with the whole layer. But Rh(CH2CHCH2)3* was sought by landing the free molecule, so a lower form may lie behind a barrier. A path may pass through such a form, and the values still count from the given one.", "the_layer_alone_in_rev-vdW-DF2": {"copies_by_their_bonds": {"O to 3 Rh": 13, "O to 2 Rh": 1}}, "search": "The learned potential PET-MAD began 64 scans, and refined the lowest. Another search began from a low pose of Rh(CH2CHCH2)3* that DFT had relaxed. DFT tried only the lowest few paths, and a lower one may exist. Moves between sites, of the spectators too, are taken to be faster than the step.", "known_errors": ["Against 15 barriers of small molecules on Ru, Rh, Ir and NiAl, derived from measurements (three are those of functionals that match molecular beams, one of them RPBE), the mean absolute error was 0.41 eV (46% of the mean size) in rev-vdW-DF2, 0.50 (55%) in r²SCAN+rVV10, 0.35 (39%) in optB88-vdW and 0.16 (18%) in RPBE. On average rev-vdW-DF2 put the 7 from the gas 0.56 eV (77%) too low, the 5 splittings on the surface 0.29 eV (31%) too low and the 3 recombinations 0.28 eV (22%) too high. In rev-vdW-DF2, 29 differences between them of over 0.2 eV (0.87 on average) were 58% off, and 86% had the right sign. So rev-vdW-DF2 missed our pass mark (0.2 eV and 25%, with differences under 50% off and 85% right in sign). RPBE met it. Trends between faces are barely tested. No measured case had a halogen, a precursor or a large ligand, or was on Mo or a silicide.", "In all 26 whole reactions that were checked against tabulated enthalpies (of metal halides, carbonyls and RuO₄), all four methods put the way from the gaseous precursor to the film too far uphill, by a mean 1.6 to 1.9 eV a molecule (47% to 57% of the mean size). Their spread doesn't show this error, and how it's shared among the steps is unknown.", "That check is of clean faces. Among spectators only two values were checked, water's binding among O on Ru and CO's barrier to burning among O on Rh (with 0.44 of a layer, against the measured 0.5), and the mean absolute error was 0.18 eV (20% of the mean size) in rev-vdW-DF2, 0.33 (37%) in r²SCAN+rVV10, 0.18 (21%) in optB88-vdW and 0.27 (30%) in RPBE. These are too few for a pass.", "A lower arrangement may exist. A fragment that is no step's reactant has seldom had such a start.", "Of 161 random states and tops on covered faces, a search twice as long from another seed found one lower by over 0.1 eV for 29 (18%), by 1.12 eV at most, and only a higher one for 25. It found one for 1 of the 2 that had none.", "In 14 random cases with no spin in the narrower cells, VASP's r²SCAN+rVV10 gave the saddles' heights over their two ends within 0.008 eV of this program's on average (1.0% of their mean size), and 0.04 eV at worst."], "outcome": "On the lowest proposed path DFT couldn't converge this step's saddle, so the barrier is only an estimate, which may be too high or too low. The top is no stationary point: DFT relaxed it with its reacting coordinates held where PET-MAD's path was highest, and with springs on any other bond within the adsorbate that was about to part. ", "in_rev-vdW-DF2": {"apart": {"Rh(CH2CHCH2)3*": "Rh to 4 Rh; C to 1 Rh (×5)", "O*": "O to 3 Rh"}, "at_the_top": {"bonds_to_the_slab_Å": {"Rh1–Rh(s)": [2.48, 2.73, 2.74, 2.75, 2.84], "C7–Rh(s)": [2.08], "C10–Rh(s)": [2.16], "C13–Rh(s)": [2.2], "C23–Rh(s)": [2.16], "O26–Rh(s)": [2.02, 2.1, 2.12]}, "own_bonds_Å": {"C2–C5": 1.38, "C5–C7": 1.47, "C10–C13": 1.42, "Rh1–C15": 2.13, "C13–C15": 1.49, "Rh1–C18": 2.16, "Rh1–C21": 2.18, "C18–C21": 1.41, "C21–C23": 1.45}, "bader_charge_e": -0.42, "bader_charges_e": {"Rh1": 0.25, "C2": -0.07, "C5": 0.11, "C7": -0.08, "C10": -0.12, "C13": -0.07, "C15": -0.09, "C18": -0.09, "C21": -0.07, "C23": -0.07, "O26": -0.78}, "work_function_eV": {"the_layer_alone": 5.82, "with_it": 5.24}, "wavenumbers_cm-1": "184i 28i 44 91 103 125 132 142 166 182 186 229 234 244 295 328 350 361 377 399 414 416 430 451 482 503 537 573 658 725 733 759 763 804 864 869 926 929 932 936 961 982 994 1005 1032 1038 1044 1061 1139 1168 1186 1192 1214 1236 1340 1368 1371 1381 1424 1429 1435 1474 1494 2900 2963 2986 2991 2993 3005 3038 3040 3055 3064 3075 3079 3084 3130 3164", "to_the_nearest_spectators_Å": ["H19–O(l) 2.19", "H9–O(l) 2.26", "H12–O(l) 2.61"]}}, "notes": ["Rh(CH2CHCH2)3* is bound differently on the clean face (Rh to 5 Rh; C to 1 Rh (×3); C to 2 Rh (×3); H to 1 Rh (×2)), so the two faces' values are of unlike states.", "Some of the clean face's values are from a cell of another width.", "The clean face's top is no saddle."], "doubts": ["Some of these results are doubtful; see the notes after them."], "notes_on_the_results": {"doubts": ["In rev-vdW-DF2 2 of 4 starts of Rh(CH2CHCH2)3* on the clean face didn't stay as they were. The lowest of those became Rh(CH2CHCH2)2* + CH2CHCH2*, 0.73 eV below the given state, which may be short-lived.", "On PET-MAD 13 of 112 starts of Rh(CH2CHCH2)3* on the clean face broke up, so it may split as it lands. Its state is only the lowest that stayed whole.", "The top, with the layer, moves an atom of the slab by about 0.76 Å, so it doesn't simply lie on the face as that was cut.", "Another path has a saddle in rev-vdW-DF2, at +0.86 eV from this top."]}, "run_times": ["a search for a fragment's layers with the learned potential PET-MAD (160 atoms): 5,590 s on 16 vCPUs (Intel Xeon).", "anneals by molecular dynamics, and relaxations with a learned potential, and not DFT (134 atoms): 45 s on one shared H100.", "relaxations with a learned potential, and not DFT (134 atoms): 1 s on one shared H100.", "rev-vdW-DF2 relaxation of a slab in our DFT code, 5 runs (134 atoms): 206 to 1,100 s each on 16 vCPUs (AMD EPYC, Intel Xeon).", "rev-vdW-DF2 single point on a slab in our DFT code, with a search for lower electronic states, 4 runs (134 to 160 atoms): 62 to 1,866 s each on 16 vCPUs (AMD EPYC, Intel Xeon).", "a search for a fragment's poses with the learned potential PET-MAD (145 atoms): 4,305 s on 16 vCPUs (Intel Xeon).", "a search for a step's saddles with the learned potential PET-MAD, 3 runs (146 to 160 atoms): 7,568 to 9,385 s each on 16 vCPUs (AMD EPYC, Intel Xeon).", "a search for a fragment's poses among spectators with the learned potential PET-MAD (159 atoms): 3,311 s on 16 vCPUs (Intel Xeon).", "rev-vdW-DF2 search for a saddle and its ends in our DFT code, with the learned potential PET-MAD choosing the steps, 2 runs (160 atoms): 3,928 to 16,586 s each on 16 vCPUs (AMD EPYC, Intel Xeon).", "r²SCAN+rVV10 single point on a slab in our DFT code, with a search for lower electronic states, 2 runs (134 to 160 atoms): 561 to 736 s each on 16 vCPUs (Intel Xeon).", "optB88-vdW single point on a slab in our DFT code, with a search for lower electronic states, 2 runs (134 to 160 atoms): 95 to 175 s each on 16 vCPUs (AMD EPYC).", "RPBE single point on a slab in our DFT code, with a search for lower electronic states, 2 runs (134 to 160 atoms): 96 to 146 s each on 16 vCPUs (AMD EPYC, Intel Xeon).", "rev-vdW-DF2 force constants of an adsorbate by finite differences in our DFT code, 5 runs (160 atoms): 1,835 to 7,149 s each on 16 vCPUs (Intel Xeon)."]}